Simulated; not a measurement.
{"formula": "CdZnTe2", "space_group": "Cm", "property": "surface energy and band edges", "of": {"face": "(3 0 -1)", "terminations": ["CdZnTe2, with CdZnTe2 at 2.22 Å beneath it as cut", "CdZnTe2, with CdZnTe2 at 2.22 Å beneath it as cut"]}, "method": {"name": "r²SCAN+rVV10 on a slab, with HSE06 for the band edges that are marked so", "program": "dft", "known_error": "In our tests on ten faces, ionisation energies were on average 0.4 eV off in HSE06 and 0.8 in r²SCAN, and up to 1.1 and 1.7 too low (MgO), and seven faces' affinities 0.3 and 0.4 eV off on average, and up to 0.9 and 1.2; the surface energy is untested."}, "notes": ["The cut breaks 3.6 Cd–Te (2.81 to 2.82 Å) and 3.6 Zn–Te (2.63 to 2.64 Å) bonds per nm², for the two new faces together.", "The slab's two sides end in the same planes, but their atoms may lie differently, so its energy and stress are their means, and any pair of numbers has one for each.", "The slab is bare and stoichiometric. A learned potential (PET-OMat) chose its cut and starting positions, from which r²SCAN+rVV10 relaxed it, with its middle held. A reconstruction may have been missed.", "The remaining notes are on the crystal's structure and ground state.", "The gap in r²SCAN+rVV10 is typically 20 to 30% too narrow, by our tests.", "With spin–orbit coupling a gap in r²SCAN+rVV10 is usually too narrow, so it needn't be nearer the real one than the gap without."], "values": {"mean_surface_energy_J_per_m2": 0.41, "ionisation_energy_eV": [5.44, 5.41], "electron_affinity_eV": [4.04, 4.01], "ionisation_energy_hse06_eV": [5.67, 5.65], "electron_affinity_hse06_eV": [3.84, 3.81], "mean_tensile_surface_stress_averaged_over_directions_N_per_m": 0.3, "outer_atoms_move_out_from_slab_middle_A": [{"Te": {"least": 0.14, "greatest": 0.26}, "Cd": -0.59, "Zn": -0.58}, {"Te": {"least": 0.16, "greatest": 0.26}, "Cd": -0.62, "Zn": -0.55}]}, "structure": {"cell": {"a": 14.74, "b": 4.433, "c": 7.747, "beta": 99.74}, "sites": [["Cd", "2a", 0, 0, 0], ["Cd", "2a", 0.2449, 0, 0.7371], ["Zn", "2a", 0.4938, 0, 0.4858], ["Zn", "2a", 0.7488, 0, 0.2468], ["Te", "2a", 0.1938, 0, 0.0712], ["Te", "2a", 0.4383, 0, 0.7911], ["Te", "2a", 0.6753, 0, 0.5347], ["Te", "2a", 0.9306, 0, 0.3174]], "relaxed_in": "r²SCAN+rVV10", "starting_structure": "a calculated one from the Alexandria database", "slab": {"atoms": 64, "thickness_A": 17.8, "surface_cell": {"a": 4.43, "b": 25.33, "gamma": 90.0}}}, "ground_state": {"method": "r²SCAN+rVV10", "program": "dft", "energy_above_hull_meV_per_atom": 8, "magnetic_order": "none"}, "notes_on_the_results": {"notes": ["The values leave out spin–orbit coupling, which takes the crystal's gap from 1.40 to 1.15 eV, and can move both band edges.", "Another cut of this face gives 0.49 J/m², as the mean of its two sides."]}, "run_times": {"this_property": ["The learned potential PET-OMat, first guess at the structure, which DFT may not use (8 atoms): 7 s on 4 vCPUs (Intel Xeon).", "The learned potential PET-OMat, screening and relaxations of candidate slabs, 3 runs (at most 128 atoms): from 31 s (1 face) to 2.3 min (15 faces) on 16 vCPUs, summing to 4.5 min.", "r²SCAN+rVV10 relaxation in a fixed cell, 8 runs (cell with vacuum): from 30 s (40 atoms, 4 k-points, 4 steps) to 1.8 min (64 atoms, 4 k-points, 6 steps) on 16 vCPUs (AMD EPYC), summing to 9.8 min.", "r²SCAN+rVV10 single point, 14 runs (cell with vacuum): from 13 s (40 atoms, 2 k-points) to 76 s (64 atoms, 5 k-points) on 16 vCPUs, summing to 10 min.", "r²SCAN+rVV10 single point, 4 runs: from 13 s (8 atoms, 55 k-points) to 34 s (40 atoms, 2 k-points, cell with vacuum) on 4 vCPUs (AMD EPYC), summing to 77 s.", "r²SCAN+rVV10 single point with band energies, 4 runs (64 atoms, cell with vacuum): from 2.9 min to 3.7 min (both of those: 6 k-points, bands at 17 k-points) on 16 vCPUs, summing to 13 min.", "r²SCAN+rVV10 single point with band energies, 2 runs (8 atoms, bands at 1 k-point): 7 s (36 k-points) and 15 s (72 k-points) on 4 vCPUs (AMD EPYC).", "HSE06 single point (8 atoms, 72 k-points): 25 s on 16 vCPUs (AMD EPYC).", "HSE06 single point, 4 runs (40 atoms, cell with vacuum): from 15 min (2 k-points) to 34 min (3 k-points) on 16 vCPUs (AMD EPYC), summing to 94 min.", "Together these used 35 vCPU-hours.", "These runs were for 4 cuts of its faces together."]}}